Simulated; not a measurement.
{"formula": "NbRuB3", "space_group": "Cmcm", "property": "electric field gradients and quadrupole couplings", "method": {"name": "r²SCAN", "program": "dft", "known_error": "In our tests on 74 crystals, none a known magnet or with a U, 83 quadrupole couplings lay typically 10% from the measured ones, but small ones can be far off, and in four salts with nearly degenerate d orbitals Fe's Mössbauer splittings were mostly 1.6 to 3 times too large."}, "notes": ["The gradients are for atoms at rest. Vzz is the tensor's principal value of largest size. A coupling is the size of eQVzz/h, for the isotope's tabulated quadrupole moment Q (Stone, IAEA, INDC(NDS)-0833, 2021). A site's number counts its element's sites in the structure's order.", "The gradients are those of the magnetic state, whose order, uneven filling of the orbitals or slight distortion can give a site a gradient or an asymmetry that the structure's symmetry forbids. Where it makes a site's atoms differ, the largest is given. An NQR line leaves out the hyperfine field of that order, which would split it."], "caution": "Some of these results are doubtful; see the notes after them.", "values": {"sites": {"Nb": {"Vzz_1e21_V_per_m2": 5.7, "asymmetry": 0.41, "isotope": "93Nb", "quadrupole_coupling_size_MHz": 44.1, "highest_NQR_line_MHz": 7.25}, "Ru": {"Vzz_1e21_V_per_m2": -4.67, "asymmetry": 0.86, "isotope": "101Ru", "quadrupole_coupling_size_MHz": 51.9, "highest_NQR_line_MHz": 14.0}, "B1": {"Vzz_1e21_V_per_m2": -0.33, "asymmetry": 0.47, "Vzz_axis": "along a", "isotope": "11B", "quadrupole_coupling_size_MHz": 0.319, "highest_NQR_line_MHz": 0.166}, "B2": {"Vzz_1e21_V_per_m2": -0.11, "asymmetry": 0.19, "Vzz_axis": "along c", "isotope": "11B", "quadrupole_coupling_size_MHz": 0.105, "highest_NQR_line_MHz": 0.053}, "B3": {"Vzz_1e21_V_per_m2": -0.04, "asymmetry": 0.42, "Vzz_axis": "along b", "isotope": "11B", "quadrupole_coupling_size_MHz": 0.042, "highest_NQR_line_MHz": 0.022}}}, "structure": {"cell": {"a": 3.343, "b": 18.376, "c": 3.068}, "sites": [["Nb", "4c", 0, 0.0736, 0.25], ["Ru", "4c", 0, 0.7993, 0.25], ["B", "4c", 0, 0.375, 0.25], ["B", "4c", 0, 0.4752, 0.25], ["B", "4c", 0, 0.6786, 0.25]], "relaxed_in": "r²SCAN", "starting_structure": "a calculated one from the Alexandria database"}, "ground_state": {"method": "r²SCAN", "program": "dft", "energy_above_hull_meV_per_atom": 0, "magnetic_order": "antiferromagnetic", "kind_of_order_is_decided_in_this_method": false}, "notes_on_the_results": {"notes": ["By Löwdin's projections, B1's p orbital along the axis of Vzz holds 0.92 electrons, and the two across it 0.83 each on average; B2's p orbital along the axis of Vzz holds 0.85 electrons, and the two across it 0.88 each on average; B3's p orbital along the axis of Vzz holds 0.87 electrons, and the two across it 0.84 each on average. These counts move charge from anions to cations, so they compare only between sites with like neighbours, and to about 0.03 electron. In our tests an imbalance of under 0.2 electron followed the gradient poorly.", "At Nb and Ru, a coarser mesh of k-points may change the gradient by up to a quarter, or by 0.04 × 10²¹ V/m² where it is small.", "Where the asymmetry is near 1, Vzz's sign and axis say little.", "The remaining notes are on the crystal's structure and ground state.", "The magnetic order is undecided, since the lowest states are too close to rank with confidence. Only some starts reach its moments, and DFT often gives such a metal moments that the real one lacks, so this one's may not be real."]}, "run_times": {"this_property": ["r²SCAN single point with electric field gradients, 2 runs (20 atoms, spin-polarised): 60 s (484 k-points) and 93 s (1,056 k-points) on 16 vCPUs (AMD EPYC).", "r²SCAN single point (20 atoms, 480 k-points, spin-polarised): 73 s on 16 vCPUs (AMD EPYC).", "Together these used 60 vCPU-minutes."]}}